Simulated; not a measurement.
{"formula": "MnAu3", "space_group": "Pmmn", "property": "relaxed structure and formation energy", "method": {"name": "r²SCAN", "program": "our DFT code", "known_error": "On magnetic metals in our tests, it missed measured formation enthalpies by 0.08 eV per atom and volumes by 2% on average. Its competing phases and elements may have used any of our builds. Put on one zero, their energies agreed within 0.13 meV per atom in nine of ten, but about one magnetic run in fifty ended in another state."}, "notes": ["A learned potential took the relaxation's first steps, and DFT finished it. No distortion of lower symmetry was looked for, except any that an order of spins or orbitals brings, so the crystal may be unstable against one.", "The values with spin–orbit coupling rest on a further run, with no atom moved and the spins started along c. All the others leave it out. In our tests on six compounds, our DFT code and VASP differed by 0.01 eV per atom on average in the coupling's effect on the formation energy.", "The hull is built from a list of measured and predicted phases of these elements, in the same method. Most of those were relaxed by a learned potential and then loosely by DFT, which in a few left the potential's cell as it was.", "In our tests the cohesive energies of 22 transition metals missed by 0.4 eV per atom on average, and a compound carries its elements' errors in proportion.", "The states at the Fermi level are averaged over about 0.1 eV.", "A label such as Au1 counts that element's sites, in the structure's order.", "The formation energy is relative to antiferromagnetic δ-Mn (lower in r²SCAN than its usual form) and fcc Au.", "A non-collinear magnetic order, of which none was calculated, may be lower.", "r²SCAN can give a metal moments that are too large, or that the real one lacks, and can choose the wrong order."], "values": {"formation_energy_eV_per_atom": -0.228, "energy_above_hull_meV_per_atom": 9, "cohesive_energy_eV_per_atom": 3.6, "band_gap_eV": 0.0, "states_at_fermi_level_per_eV_per_atom": 0.36, "unenhanced_sommerfeld_coefficient_mJ_per_K2_per_mol_of_atoms": 0.86, "density_g_per_cm3": 15.81, "volume_Å3_per_atom": 16.96, "magnetic_order": "ferromagnetic", "kind_of_order_is_decided_in_this_method": true, "net_moment_μB_per_formula_unit": 4.44, "formation_energy_with_spin_orbit_eV_per_atom": -0.24, "band_gap_with_spin_orbit_eV": 0.0, "states_at_fermi_level_with_spin_orbit_per_eV_per_atom": 0.37, "dimensions_of_bonding": 3, "is_polar": false, "nearest_neighbours_Å": {"Au–Au": 2.83, "Mn–Au": 2.85}, "neighbours": {"Mn": "12 Au at 2.85 to 2.91 Å [anticuboctahedron]", "Au1": "8 Au (2 at 2.83 and 6 at 2.92 Å) and 4 Mn at 2.85 Å [anticuboctahedron]", "Au2": "8 Au at 2.83 to 2.92 Å and 4 Mn (1 at 2.86, 1 at 2.89 and 2 at 2.91 Å) [anticuboctahedron]"}, "lowest_mixture_of_other_formulas": [{"formula": "MnAu4", "space_group": "I4/m", "share_of_atoms": 0.625, "formation_energy_eV_per_atom": -0.199, "structure_is_from": "the Materials Project"}, {"formula": "MnAu2", "space_group": "I4/mmm", "share_of_atoms": 0.375, "formation_energy_eV_per_atom": -0.299, "structure_is_from": "the Materials Project"}], "energy_above_that_mixture_meV_per_atom": 9}, "structure": {"origin_choice": 2, "cell": {"a": 4.763, "b": 5.701, "c": 4.997}, "sites": [["Mn", "2a", 0.25, 0.25, 0.1601], ["Au", "2b", 0.25, 0.75, 0.1544], ["Au", "4e", 0.25, 0.0001, 0.6643]], "relaxed_in": "r²SCAN", "before_relaxation": {"source": "a calculated one from the Open Quantum Materials Database", "space_group": "Pmmn", "origin_choice": 2, "cell": {"a": 4.794, "b": 5.752, "c": 5.015}, "sites": [["Mn", "2a", 0.25, 0.25, 0.1585], ["Au", "2b", 0.25, 0.75, 0.1524], ["Au", "4e", 0.25, 0.0004, 0.6631]]}}, "notes_on_the_results": {"notes": ["Another structure of this formula, one from the Materials Project in space group P6_3/mmc, lies 13 meV per atom above the crystal.", "The relaxed crystal is itself among the listed phases, one from OQMD."]}, "run_times": {"relaxation_and_ground_state": ["The learned potential PET-OMat, first guess at the structure, which DFT may not use (8 atoms): 9 s on 4 vCPUs (AMD EPYC).", "Our DFT code, r²SCAN single point, 7 runs (8 atoms, spin-polarised): from 10 s (72 k-points) to 26 s (384 k-points, light settings) on 4 vCPUs (AMD EPYC), summing to 2.2 min.", "Our DFT code, r²SCAN single point, 13 runs (spin-polarised): from 14 s (16 atoms, 168 k-points, light settings) to 2.1 min (32 atoms, 180 k-points) on 16 vCPUs (AMD EPYC), summing to 6.7 min.", "Our DFT code, r²SCAN relaxation, 6 runs (spin-polarised): from 16 s (8 atoms, 300 k-points, 7 steps) to 2.1 min (32 atoms, 180 k-points, 4 steps) on 16 vCPUs (AMD EPYC), summing to 5.2 min.", "Our DFT code, r²SCAN single point with band energies (8 atoms, 720 k-points, bands at 270 k-points, spin-polarised): 22 s on 16 vCPUs (AMD EPYC).", "Our DFT code, r²SCAN single point with density of states (8 atoms, 180 k-points, 1,440-point k-mesh for the density of states, spin-polarised): 18 s on 16 vCPUs (AMD EPYC).", "Our DFT code, r²SCAN+SOC single point with density of states (8 atoms, 180 k-points, 1,440-point k-mesh for the density of states): 46 s on 16 vCPUs (AMD EPYC).", "Together these used 3.7 vCPU-hours."]}}